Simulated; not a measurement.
{"material": "amorphous SiO₂/largely crystalline HfO₂ with an oxide layer of 75% Ba and 25% W", "family": "dipole layers between amorphous silica and largely crystalline hafnia", "design": {"dopant": "W", "codopant": "Ba", "share": 75}, "added_cations_1e14_per_cm2": {"Ba": 5.44, "W": 1.81}, "method": "Learned potentials made this structure. NEP89 quenched the two films, and PET-MAD relaxed them, and then, with every mass set to 25 u, melted the middle of the stack at 5000 K, held it at 3200 K for 4.5 ps, cooled it to 1400 K in 9 ps and then to 100 K, and relaxed it. r²SCAN at 500 eV (PAW, Γ point, dipole correction) then relaxed it for up to 12 steps, towards 0.12 eV/Å. Atoms tagged 0 stayed where the potentials put them, and those tagged 2 moved as one body. The undoped stacks' and crystalline oxides' values were calculated beforehand in the DFT code, with the same PAW files. A threshold shift is the vacuum step of a blank, which is the same stack with a layer of HfO₂, less this stack's.", "check_against_measurements": "This method missed its check: for six elements, differences between mean shifts were 0.32 V off, where 0.25 was allowed and predicting no change gives 0.44. That supports a large change's direction, and not its size. The other quantities are unchecked. No measured shift was compared for Ba. No measured shift was compared for W.", "limits": "There is no silicon channel, gate metal or fixed charge, and the layer was put at the interface by hand. The potentials have no explicit long-range electrostatics. PET-MAD's energies favour large dipoles more than r²SCAN's do, so it probably exaggerates differences between layers. The slab's free faces can set its gap. The melt's height is fixed by an assumed volume for each oxide, which the added thickness mostly repeats.", "note": "This is one small glass. Its step scatters from glass to glass by 0.6 to 1.2 V, depending on the layer, so only the mean of many is a prediction. A state's shares are as the DFT code divides it among the atoms, and another division would give other shares.", "zero_of_the_shifts": "The blank only adds HfO₂ to HfO₂, which should shift nothing, yet its vacuum step lies 0.26 ± 0.05 V from that of the stack with no layer, for an unknown cause. So the zero of these shifts is unsure by about that much, and those from the blank were mostly more negative than the measured ones.", "threshold_shift_of_all_cells_V": {"mean": -1.109, "standard_error": 0.077, "cells": 126, "mean_from_the_stack_with_no_layer": -0.844}, "r2SCAN": {"vacuum_step_hafnia_less_silica_eV": -0.053, "slab_gap_eV": 3.254, "highest_filled_state_shares": {"Si": 0.0, "O": 0.94, "Hf": 0.04, "Ba": 0.02, "W": 0.0}, "lowest_empty_state_shares": {"Si": 0.01, "O": 0.4, "Hf": 0.02, "Ba": 0.02, "W": 0.55}, "threshold_shift_V": -1.922, "largest_force_left_eV_per_angstrom": 0.081, "dopants": {"Ba": {"effective_coordination_number": 5.25, "oxygen_bond_angstrom": 2.669, "share_of_its_oxygens_on_Si": 0.48, "share_of_its_oxygens_on_Hf": 0.56}, "W": {"effective_coordination_number": 4.07, "oxygen_bond_angstrom": 1.806, "share_of_its_oxygens_on_Si": 0.11, "share_of_its_oxygens_on_Hf": 0.33}}, "Si_O_Si_bridges": 43, "oxygens_on_one_Si": 10, "O_O_bonds": 0}, "structure_from_the_learned_potentials": {"cell_angstrom": [10.5, 10.5, 30.0], "elements": "Si Si O O O Si O Si Si O O Si O O Si O O O O O O Si O O Si Si Si Si O O O Si O O O O Si O Si O O O O O Si O O O Si O O Si O Si O O Si O O O Si O Si O O O O O Si O Si O O O O Hf O Hf O Hf O O Hf O Hf Hf O O Hf O O O Hf O Hf O Hf O O O Hf O Hf O Hf Hf O Hf O O O O O O O O O O O O Hf O O O O Hf Hf O O Hf O O O Hf Hf Hf O Hf O O Hf O O O Ba O Ba Ba O W Ba W O O O O Ba O O O O O Ba O", "tags": "01101100010001111011011010111101100111011111110010010011101000001100010021211111222212222112121221111122111221211121212122121212122221222111221111111111111111111111", "positions_angstrom": [[5.265, 9.789, 6.21], [7.463, 5.828, 9.257], [4.246, 8.819, 14.438], [4.364, 3.748, 6.614], [8.525, 5.199, 10.336], [1.058, 4.047, 14.502], [2.082, 4.79, 7.265], [4.171, 7.804, 8.223], [0.012, 1.104, 6.936], [3.282, 9.942, 12.225], [4.382, 6.175, 7.942], [0.307, 8.926, 5.945], [2.952, 1.602, 7.42], [2.494, 3.42, 14.981], [10.238, 8.346, 11.094], [2.587, 7.464, 12.909], [4.497, 2.601, 16.652], [5.263, 8.869, 7.587], [9.375, 1.021, 12.241], [9.099, 8.89, 12.101], [6.665, 4.502, 8.735], [3.776, 8.54, 12.94], [1.81, 2.929, 9.168], [0.81, 10.486, 6.048], [9.08, 10.172, 13.128], [8.231, 9.89, 6.182], [1.154, 6.728, 13.028], [5.067, 7.024, 10.804], [7.629, 10.171, 13.746], [0.949, 9.429, 11.032], [0.596, 0.721, 8.435], [2.954, 2.401, 16.241], [10.398, 6.255, 18.071], [3.448, 6.298, 5.574], [4.139, 8.991, 5.284], [5.139, 8.063, 12.136], [2.075, 0.033, 11.306], [8.2, 2.707, 9.448], [2.056, 1.378, 8.753], [0.223, 7.327, 14.193], [9.458, 8.182, 9.726], [1.444, 5.159, 13.354], [6.527, 6.916, 10.05], [10.376, 9.994, 14.091], [9.33, 3.852, 9.893], [2.612, 0.879, 15.814], [1.498, 8.148, 5.154], [10.365, 4.466, 8.741], [0.028, 2.153, 12.262], [6.758, 9.815, 5.523], [2.825, 8.132, 7.364], [6.527, 3.067, 9.48], [8.307, 6.558, 8.034], [2.994, 7.885, 5.757], [4.15, 7.987, 9.815], [2.785, 0.523, 9.919], [0.068, 8.674, 15.116], [8.932, 0.849, 6.573], [0.374, 6.946, 11.622], [9.318, 9.075, 5.256], [3.603, 5.219, 6.834], [0.397, 2.699, 6.826], [4.455, 2.186, 7.221], [5.073, 0.924, 6.384], [6.029, 2.827, 10.971], [10.191, 3.257, 11.14], [5.297, 2.321, 8.62], [10.45, 8.149, 7.363], [1.056, 3.74, 7.935], [4.443, 5.668, 11.237], [9.045, 8.014, 8.193], [8.076, 9.159, 7.615], [2.09, 5.72, 24.786], [9.249, 8.674, 15.992], [9.086, 5.72, 24.783], [5.391, 8.596, 18.61], [8.204, 5.799, 16.207], [3.786, 5.852, 20.701], [0.687, 9.593, 19.069], [8.97, 3.036, 19.566], [9.079, 2.911, 24.842], [2.085, 0.47, 24.792], [0.337, 1.762, 24.42], [0.341, 0.508, 22.837], [0.274, 5.662, 20.672], [9.093, 9.599, 23.323], [9.091, 0.471, 24.794], [0.336, 3.234, 23.034], [3.838, 7.01, 24.419], [5.577, 10.35, 21.25], [3.834, 10.094, 19.169], [5.588, 8.16, 24.846], [7.516, 5.933, 20.66], [5.584, 0.469, 24.779], [2.356, 8.596, 19.416], [7.346, 0.503, 22.836], [2.089, 4.347, 23.315], [4.223, 7.662, 20.06], [2.182, 4.513, 21.209], [7.065, 2.161, 19.434], [5.642, 1.314, 18.053], [9.067, 1.8, 21.17], [9.084, 4.345, 23.317], [7.324, 5.756, 22.836], [7.452, 0.537, 20.726], [3.705, 0.71, 20.765], [3.558, 4.879, 18.982], [5.581, 4.35, 23.319], [2.09, 2.912, 24.843], [5.626, 5.002, 21.065], [2.088, 8.162, 24.844], [9.927, 1.324, 18.946], [2.154, 9.78, 21.196], [1.889, 1.758, 20.572], [7.343, 8.48, 23.034], [4.248, 2.166, 19.419], [5.583, 5.718, 24.797], [6.75, 7.426, 19.669], [3.826, 0.501, 22.831], [1.934, 2.743, 17.452], [5.589, 9.591, 23.315], [5.581, 2.91, 24.843], [1.796, 6.913, 20.341], [3.839, 8.476, 23.026], [9.018, 9.766, 21.077], [3.833, 1.76, 24.412], [2.331, 3.326, 19.35], [3.835, 3.224, 23.018], [8.12, 4.974, 18.83], [7.337, 7.009, 24.42], [0.341, 8.48, 23.024], [0.343, 5.757, 22.832], [7.331, 3.23, 23.024], [0.215, 0.461, 20.59], [0.341, 7.014, 24.414], [2.09, 9.598, 23.317], [3.842, 5.753, 22.835], [3.378, 9.513, 16.128], [5.886, 4.303, 14.877], [0.374, 4.03, 19.403], [7.334, 1.764, 24.415], [9.093, 8.16, 24.846], [5.954, 7.539, 17.082], [9.014, 4.437, 21.211], [5.72, 5.044, 17.514], [5.262, 1.726, 13.827], [10.308, 1.096, 16.522], [6.972, 7.864, 14.888], [6.918, 1.956, 16.58], [6.421, 2.603, 14.909], [8.934, 8.433, 18.563], [9.457, 5.044, 17.159], [9.177, 3.258, 17.382], [3.302, 8.209, 17.631], [5.075, 10.234, 16.919], [1.466, 1.403, 11.948], [3.959, 3.661, 12.383], [1.427, 8.983, 15.864], [0.209, 4.657, 15.714], [0.268, 2.85, 13.717], [6.771, 10.177, 18.885], [7.927, 2.611, 14.069], [6.168, 0.422, 11.797], [9.282, 6.936, 20.672]]}, "structure_after_r2SCAN": {"cell_angstrom": [10.5, 10.5, 30.0], "elements": "Si Si O O O Si O Si Si O O Si O O Si O O O O O O Si O O Si Si Si Si O O O Si O O O O Si O Si O O O O O Si O O O Si O O Si O Si O O Si O O O Si O Si O O O O O Si O Si O O O O Hf O Hf O Hf O O Hf O Hf Hf O O Hf O O O Hf O Hf O Hf O O O Hf O Hf O Hf Hf O Hf O O O O O O O O O O O O Hf O O O O Hf Hf O O Hf O O O Hf Hf Hf O Hf O O Hf O O O Ba O Ba Ba O W Ba W O O O O Ba O O O O O Ba O", "tags": "01101100010001111011011010111101100111011111110010010011101000001100010021211111222212222112121221111122111221211121212122121212122221222111221111111111111111111111", "positions_angstrom": [[5.265, 9.789, 6.21], [7.46, 5.829, 9.259], [4.302, 8.86, 14.43], [4.364, 3.748, 6.614], [8.52, 5.202, 10.338], [1.073, 4.084, 14.528], [2.082, 4.79, 7.265], [4.171, 7.804, 8.223], [0.012, 1.104, 6.936], [3.282, 9.966, 12.232], [4.382, 6.175, 7.942], [0.307, 8.926, 5.945], [2.952, 1.602, 7.42], [2.505, 3.449, 15.016], [10.248, 8.367, 11.1], [2.622, 7.478, 12.911], [4.529, 2.661, 16.679], [5.263, 8.869, 7.587], [9.384, 1.056, 12.272], [9.116, 8.927, 12.106], [6.665, 4.502, 8.735], [3.798, 8.57, 12.947], [1.809, 2.928, 9.155], [0.81, 10.486, 6.048], [9.121, 10.195, 13.154], [8.231, 9.89, 6.182], [1.18, 6.752, 13.033], [5.073, 7.044, 10.802], [7.681, 10.188, 13.797], [0.954, 9.454, 11.017], [0.596, 0.721, 8.435], [2.986, 2.444, 16.286], [10.405, 6.32, 18.064], [3.448, 6.298, 5.574], [4.139, 8.991, 5.284], [5.146, 8.093, 12.114], [2.077, 0.055, 11.313], [8.2, 2.716, 9.447], [2.056, 1.378, 8.753], [0.248, 7.365, 14.186], [9.462, 8.202, 9.724], [1.476, 5.186, 13.371], [6.529, 6.931, 10.031], [10.437, 10.019, 14.083], [9.329, 3.857, 9.899], [2.659, 0.92, 15.858], [1.498, 8.148, 5.154], [10.365, 4.466, 8.741], [0.041, 2.184, 12.281], [6.758, 9.815, 5.523], [2.825, 8.132, 7.364], [6.524, 3.071, 9.489], [8.307, 6.558, 8.034], [2.994, 7.885, 5.757], [4.135, 7.985, 9.807], [2.783, 0.527, 9.915], [0.126, 8.708, 15.122], [8.932, 0.849, 6.573], [0.397, 6.97, 11.622], [9.318, 9.075, 5.256], [3.603, 5.219, 6.834], [0.397, 2.699, 6.826], [4.455, 2.186, 7.221], [5.073, 0.924, 6.384], [6.033, 2.839, 10.981], [10.193, 3.273, 11.143], [5.297, 2.321, 8.62], [10.45, 8.149, 7.363], [1.056, 3.74, 7.935], [4.468, 5.679, 11.224], [9.045, 8.014, 8.193], [8.076, 9.159, 7.615], [2.125, 5.801, 24.839], [9.312, 8.719, 16.006], [9.121, 5.801, 24.835], [5.416, 8.633, 18.616], [8.202, 5.799, 16.234], [3.816, 5.905, 20.752], [0.728, 9.636, 19.113], [9.024, 3.075, 19.608], [9.114, 2.992, 24.895], [2.12, 0.55, 24.845], [0.372, 1.842, 24.473], [0.376, 0.589, 22.889], [0.31, 5.724, 20.735], [9.128, 9.68, 23.375], [9.126, 0.552, 24.846], [0.371, 3.315, 23.086], [3.873, 7.091, 24.471], [5.617, 10.407, 21.302], [3.906, 10.141, 19.233], [5.623, 8.241, 24.898], [7.55, 5.971, 20.694], [5.618, 0.55, 24.831], [2.404, 8.653, 19.472], [7.381, 0.584, 22.888], [2.124, 4.428, 23.367], [4.265, 7.697, 20.078], [2.214, 4.568, 21.254], [7.125, 2.194, 19.464], [5.674, 1.362, 18.125], [9.12, 1.85, 21.21], [9.118, 4.426, 23.369], [7.359, 5.837, 22.889], [7.494, 0.582, 20.781], [3.746, 0.763, 20.82], [3.6, 4.919, 19.04], [5.616, 4.43, 23.371], [2.125, 2.993, 24.896], [5.659, 5.061, 21.119], [2.123, 8.243, 24.897], [10.03, 1.393, 18.996], [2.197, 9.842, 21.24], [1.932, 1.814, 20.622], [7.378, 8.561, 23.086], [4.284, 2.218, 19.466], [5.618, 5.799, 24.849], [6.774, 7.388, 19.594], [3.861, 0.582, 22.884], [1.976, 2.786, 17.501], [5.624, 9.672, 23.368], [5.616, 2.991, 24.896], [1.834, 6.972, 20.396], [3.874, 8.557, 23.078], [9.053, 9.82, 21.117], [3.868, 1.841, 24.465], [2.354, 3.383, 19.405], [3.87, 3.305, 23.07], [8.169, 4.998, 18.858], [7.372, 7.09, 24.473], [0.376, 8.561, 23.076], [0.378, 5.838, 22.884], [7.366, 3.311, 23.076], [0.269, 0.51, 20.645], [0.376, 7.094, 24.467], [2.125, 9.679, 23.369], [3.877, 5.834, 22.887], [3.443, 9.553, 16.138], [5.846, 4.34, 14.874], [0.413, 4.118, 19.433], [7.369, 1.844, 24.467], [9.128, 8.241, 24.898], [5.905, 7.6, 17.029], [9.047, 4.493, 21.249], [5.749, 5.121, 17.582], [5.291, 1.736, 13.9], [10.388, 1.115, 16.587], [7.04, 7.849, 14.895], [6.946, 2.016, 16.634], [6.427, 2.652, 14.974], [8.975, 8.495, 18.602], [9.474, 5.077, 17.196], [9.246, 3.284, 17.418], [3.319, 8.3, 17.67], [5.102, 10.298, 16.967], [1.469, 1.426, 11.946], [4.064, 3.757, 12.567], [1.502, 9.004, 15.837], [0.224, 4.703, 15.725], [0.284, 2.894, 13.724], [6.804, 10.209, 18.938], [7.916, 2.67, 14.102], [6.223, 0.47, 11.883], [9.301, 6.984, 20.696]]}, "run_times": ["melt and quench of 2 cells with the learned potential PET-MAD, 64 runs (164 atoms): 1,806 to 5,911 s each on 4 vCPUs (AMD EPYC, Intel Xeon).", "r²SCAN relaxation, 127 runs (164 atoms): 127 to 850 s each on 16 vCPUs (AMD EPYC, Intel Xeon).", "HSE06 single point, 4 runs (164 atoms): 457 to 719 s each on 16 vCPUs (AMD EPYC)."]}